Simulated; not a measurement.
{"formula": "Sc5Sb3S", "space_group": "P6_3/mcm", "property": "vacancy", "of": {"defect": "S vacancy", "charge": 0}, "method": {"name": "r²SCAN supercell, relaxed in a fixed cell", "program": "dft", "known_error": "In 25 pure metals the vacancy's energy was 0.3 eV from the measured one on average and up to 1.1 eV off; no alloy or metallic compound was checked, and of magnetic compounds only two oxides, whose O vacancies were 0.3 and 0.9 eV too high."}, "notes": ["It is in an antiferromagnetic supercell of 54 atoms that repeats every 10.5 Å.", "In the compound the chemical potential of S is at most its element's, and wherever it is lower, the vacancy costs less by as much.", "The values leave out spin–orbit coupling."], "caution": "The crystal's structure or ground state is in some doubt; see the notes after the results.", "structure": {"cell": {"a": 8.469, "c": 6.169}, "sites": [["Sc", "4d", "1/3", "2/3", 0], ["Sc", "6g", 0.2489, 0, 0.25], ["Sb", "6g", 0.6017, 0, 0.25], ["S", "2b", 0, 0, 0]], "relaxed_in": "r²SCAN", "starting_structure": "a calculated one from the Open Quantum Materials Database"}, "values": {"formation_energy_with_its_atom_put_in_its_element_eV": 3.44, "the_same_with_no_atom_moved_eV": 3.67, "element_as": "orthorhombic S₈ (space group Fddd)", "change_of_net_moment_muB": 0.0}, "ground_state": {"method": "r²SCAN", "program": "dft", "energy_above_hull_meV_per_atom": 4, "magnetic_order": "antiferromagnetic"}, "notes_on_the_results": {"notes": ["Relaxing moves the nearest atoms: 6 Sc by 0.04 Å inwards; 2 S by 0.17 Å inwards.", "A learned potential (PET-OMat) gave DFT its first guess, and found no other low minimum by pushing the atoms around this vacancy.", "The remaining notes are on the crystal's structure and ground state.", "DFT often gives a metal weak moments that the real one lacks, so this one's may not be real."]}, "run_times": {"this_property": ["The learned potential PET-OMat, relaxations of a supercell with a vacancy (53 atoms, 1 defect position): 33 s on 16 vCPUs (AMD EPYC).", "r²SCAN relaxation in a fixed cell, 2 runs (3×3×3 k-mesh, spin-polarised): 78 s (54 atoms, 4 steps) and 2.2 min (53 atoms, 5 steps) on 16 vCPUs (AMD EPYC).", "r²SCAN single point, 3 runs (spin-polarised): from 45 s (18 atoms, 384 k-points) to 2.7 min (53 atoms, 128 k-points) on 16 vCPUs (AMD EPYC), summing to 4.5 min.", "r²SCAN single point (18 atoms, 81 k-points, spin-polarised): 58 s on 4 vCPUs (AMD EPYC).", "Together these used 2.3 vCPU-hours.", "Its runs, timed or not, include those on the perfect crystal, but not any shared ones behind its element's energy."]}}